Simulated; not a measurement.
{"subject": "Segregation of Mn in place of Al to the coincidence interface of Al3Sc(111) with two sheets of graphene", "series": ["Guests in place of Al at the coincidence interface of Al3Sc(111) with two sheets of graphene, in which the guest changes", "Mn in place of Al at the interfaces of Al3Sc (L12), in which the other material or the faces that meet changes"], "method": "Plane-wave PAW r²SCAN+rVV10, at a cutoff of 480 eV, with no spin–orbit coupling, zero-point energy or entropy. The periodic cell has 136 sites and one guest for every 0.87 nm² of the interface, 10.0 Å from its images. Its size is fixed, and its second interface, whose atoms are held, is 15.6 Å away across the Al3Sc. The learned potential PET-OMAT proposed forms at the interface from 57 starts. r²SCAN+rVV10 relaxed 6 of those forms, mostly the likeliest to be lowest. The perfect crystal, in a cell of 108 sites, was searched likewise. Throughout, the perfect crystal included, the guest replaces one Al atom. It may prefer another sort of site, which isn't compared here. A guest beside a vacancy wasn't tried, and a large one may lie lower there. Nor was it tried on the sites of the C or inside that, where it may lie lower. Relaxations ran to 0.015 eV/Å, looser than the program's default, on 4 k-points with a Gaussian smearing of 0.25 eV. Each energy is a single point on 28 k-points, at a smearing of 0.15 eV, with a search for lower electronic states, extrapolated to no smearing. In those the program solves a few k-points and interpolates to the rest, which isn't its default, and the search's trials take a coarser mesh. The other cells' meshes are about as dense. The other methods are such single points on r²SCAN+rVV10's lowest structures, scaled to their own volume of Al3Sc: rev-vdW-DF2 (390 eV, lengths × 1.0035) and RPBE+D4 (390 eV, lengths × 0.9961). Neighbours are an element's atoms up to 1.25 times as far as its nearest. A segregation energy is a form's energy less that of the guest's lowest form in the perfect crystal, so a negative one means that the interface binds it. Whether the guest would dissolve or precipitate isn't tested.", "known_errors": "In our tests on 6 cases at interfaces, twice the area moved the lowest segregation energy by 0.04 eV on average (8% of the mean size, and at most 0.11 eV), and the change in the work of separation by 0.07 eV on average (8% of the mean size, and at most 0.18 eV). Harder searches on other potentials found a form over 0.05 eV lower, in the bulk or at the interface, in none of 20 random cases, and on the faces in 4 of 20. None of those tests had a compound wire or SiO2. ", "lab_check": "Too few measurements could be compared to pass or fail our segregation energies at interfaces. Against the only one, a loosely measured enthalpy at Al's interface with Al₂O₃, r²SCAN bound the guest too weakly, by 57% of the measured size.", "clean_interface": {"method": "r²SCAN+rVV10", "surface_cells_of_wire_and_partner": [3, 16], "angle_between_their_shortest_lattice_vectors_deg": 30.0, "wire_strain_percent": 0, "partner_principal_strains_percent": [1.8, 1.8], "wire_thickness_A": 15.6, "partner_thickness_A": 7.0, "wire_atoms_in_a_full_layer": 12, "wire_atoms_added_at_the_interface": 0, "wires_outer_layers": [{"atoms": 12, "spacing_from_the_partners_first_layer_A": 3.65}], "pairs_across_the_interface": {"Al-C": {"shortest_A": 3.61}, "Sc-C": {"shortest_A": 3.73}}, "work_of_separation_J_m2": 0.34, "work_of_parting_one_layer_within_the_wire_J_m2": 2.62, "found_by": "learned potentials' searches over translations and the number of the wire's formula units, with the lowest forms relaxed in r²SCAN+rVV10. The orientation and termination were chosen, and the interface was kept sharp."}, "in_the_perfect_crystal": [{"form": "in place of Al", "r²SCAN+rVV10": {"site_without_the_guest": {"neighbours": "4 Sc at a mean 2.89 Å and 8 Al at a mean 2.89 Å", "Voronoi_volume_A3": 17.0}, "guest_to_neighbours_A": {"Al": [2.82, 2.82, 2.82, 2.82, 2.83, 2.83, 2.83, 2.83], "Sc": [2.93, 2.93, 2.93, 2.93]}, "guest_Voronoi_volume_A3": 16.5, "largest_move_of_the_host_A": 0.06, "guest_Bader_charge_e": -0.38, "guest_Hirshfeld_moment_muB": 3.64}, "rev-vdW-DF2": {"guest_Hirshfeld_moment_muB": 2.96}, "RPBE+D4": {"guest_Hirshfeld_moment_muB": 2.99}}], "at_the_interface": [{"form": "in place of Al, 4.2 Å from the plane (the tightest site)", "such_places_per_nm2": 3.47, "r²SCAN+rVV10": {"site_without_the_guest": {"neighbours": "8 Al at a mean 2.91 Å and 4 Sc at a mean 2.89 Å", "Voronoi_volume_A3": 17.2}, "guest_to_neighbours_A": {"Al": [2.82, 2.82, 2.85, 2.86, 2.86, 2.86, 2.88, 2.88], "Sc": [2.92, 2.93, 2.93, 2.98]}, "guest_Voronoi_volume_A3": 16.9, "largest_move_of_the_host_A": 0.11, "guest_Bader_charge_e": -0.37, "guest_Hirshfeld_moment_muB": 3.79, "segregation_energy_eV": 0.22}, "rev-vdW-DF2": {"guest_Hirshfeld_moment_muB": 3.12}, "RPBE+D4": {"guest_Hirshfeld_moment_muB": 3.16}}, {"form": "in place of Al, 4.2 Å from the plane", "such_places_per_nm2": 3.47, "r²SCAN+rVV10": {"site_without_the_guest": {"neighbours": "8 Al at a mean 2.91 Å and 4 Sc at a mean 2.89 Å", "Voronoi_volume_A3": 17.2}, "guest_to_neighbours_A": {"Al": [2.81, 2.81, 2.86, 2.86, 2.87, 2.87, 2.88, 2.89], "Sc": [2.92, 2.93, 2.93, 2.97]}, "guest_Voronoi_volume_A3": 16.9, "largest_move_of_the_host_A": 0.11, "guest_Bader_charge_e": -0.37, "guest_Hirshfeld_moment_muB": 3.8, "segregation_energy_eV": 0.23}}, {"form": "in place of Al, 4.2 Å from the plane", "such_places_per_nm2": 3.47, "r²SCAN+rVV10": {"site_without_the_guest": {"neighbours": "8 Al at a mean 2.91 Å and 4 Sc at a mean 2.89 Å", "Voronoi_volume_A3": 17.2}, "guest_to_neighbours_A": {"Al": [2.82, 2.82, 2.86, 2.86, 2.86, 2.86, 2.88, 2.88], "Sc": [2.92, 2.93, 2.93, 2.98]}, "guest_Voronoi_volume_A3": 16.9, "largest_move_of_the_host_A": 0.2, "guest_Bader_charge_e": -0.37, "guest_Hirshfeld_moment_muB": 3.79, "segregation_energy_eV": 0.23}}, {"form": "in place of Al, 1.8 Å from the plane", "such_places_per_nm2": 3.47, "r²SCAN+rVV10": {"site_without_the_guest": {"neighbours": "6 Al at a mean 2.90 Å, 3 Sc at a mean 2.93 Å and 12 C at a mean 4.26 Å", "Voronoi_volume_A3": 21.3}, "guest_to_neighbours_A": {"Al": [2.82, 2.82, 2.87, 2.87, 2.94, 2.95], "Sc": [2.92, 2.92, 2.96], "C": [3.89, 3.9, 3.94, 3.94, 3.96, 3.98, 4.59, 4.6, 4.66, 4.68, 4.71, 4.74]}, "guest_Voronoi_volume_A3": 21.2, "largest_move_of_the_host_A": 0.11, "guest_Bader_charge_e": -0.17, "guest_Hirshfeld_moment_muB": 4.13, "segregation_energy_eV": 0.38}}, {"form": "in place of Al, 1.8 Å from the plane", "such_places_per_nm2": 3.47, "r²SCAN+rVV10": {"site_without_the_guest": {"neighbours": "6 Al at a mean 2.90 Å, 3 Sc at a mean 2.94 Å and 10 C at a mean 4.16 Å", "Voronoi_volume_A3": 21.4}, "guest_to_neighbours_A": {"Al": [2.83, 2.83, 2.87, 2.87, 2.94, 2.94], "Sc": [2.91, 2.92, 2.96], "C": [3.66, 3.89, 3.94, 3.98, 4.36, 4.4, 4.4, 4.47, 4.48, 4.52]}, "guest_Voronoi_volume_A3": 21.3, "largest_move_of_the_host_A": 0.13, "guest_Bader_charge_e": -0.17, "guest_Hirshfeld_moment_muB": 4.13, "segregation_energy_eV": 0.39}}, {"form": "in place of Al, 1.8 Å from the plane (the roomiest site)", "such_places_per_nm2": 3.47, "r²SCAN+rVV10": {"site_without_the_guest": {"neighbours": "6 Al at a mean 2.90 Å, 3 Sc at a mean 2.94 Å and 10 C at a mean 4.16 Å", "Voronoi_volume_A3": 21.4}, "guest_to_neighbours_A": {"Al": [2.82, 2.83, 2.87, 2.87, 2.94, 2.94], "Sc": [2.92, 2.92, 2.96], "C": [3.66, 3.89, 3.94, 3.98, 4.36, 4.39, 4.4, 4.47, 4.48, 4.52]}, "guest_Voronoi_volume_A3": 21.3, "largest_move_of_the_host_A": 0.13, "guest_Bader_charge_e": -0.17, "guest_Hirshfeld_moment_muB": 4.12, "segregation_energy_eV": 0.39}}], "lowest_form": {"segregation_energy_eV": {"r²SCAN+rVV10": 0.22, "rev-vdW-DF2": 0.34, "RPBE+D4": 0.28}, "agreement": "The methods agree on the sign. In r²SCAN+rVV10, rev-vdW-DF2 and RPBE+D4 the guest prefers the bulk. They span 0.12 eV, or 35% of the largest."}, "cohesion": {"method": "The cell is parted between its two materials by 13 Å of vacuum, with a dipole correction, and relaxed. The change in the work of separation is the guest's energy on the faces less that in its lowest form at the interface (Rice and Wang's measure), so a positive one strengthens it and a negative one embrittles it. This is ideal brittle parting, with no plasticity, and it matters only as far as the guest gathers there. r²SCAN+rVV10 relaxed 2 of the potential's forms on the faces. The two materials stay joined at the cell's second interface.", "lab_check": "This sort missed its lab check, of the sign of a guest's effect on adhesion. With the guest in the lowest form that counted on either face, r²SCAN (in some cases r²SCAN+rVV10) had the right sign in 12 of 13 cases where it lowers a measured adhesion, and in 6 of 11 where it raises one (3 of 11 before we found values on oxides' faces unsound, and stopped counting them). With the guest kept on the wire's face those were 9 of 13 and 9 of 11. Most of the measurements are loose, and a bare face can be far more reactive than a real one.", "with_the_guest_on_the_face_of_the_wire": {"form": "in place of Al, 2.4 Å beneath the outermost plane of the face of Al3Sc", "r²SCAN+rVV10": {"site_without_the_guest": {"neighbours": "8 Al at a mean 2.91 Å and 4 Sc at a mean 2.88 Å", "Voronoi_volume_A3": 17.3}, "guest_to_neighbours_A": {"Al": [2.81, 2.82, 2.87, 2.87, 2.87, 2.87, 2.88, 2.89], "Sc": [2.9, 2.93, 2.93, 2.98]}, "guest_Voronoi_volume_A3": 16.9, "largest_move_of_the_host_A": 0.17, "guest_Bader_charge_e": -0.37, "guest_Hirshfeld_moment_muB": 3.8, "change_in_work_function_eV": -0.05, "segregation_energy_eV": 0.26}, "rev-vdW-DF2": {"guest_Hirshfeld_moment_muB": 3.13}, "RPBE+D4": {"guest_Hirshfeld_moment_muB": 3.16}, "change_in_work_of_separation_eV_per_guest": {"r²SCAN+rVV10": 0.03, "rev-vdW-DF2": 0.03, "RPBE+D4": 0.03}, "at_this_coverage": {"r²SCAN+rVV10": {"J_m2": 0.01, "percent_of_the_clean_work": 1.6}}, "agreement": "In r²SCAN+rVV10, rev-vdW-DF2 and RPBE+D4 the value is within 0.05 eV of zero."}, "with_the_guest_on_the_face_of_the_other_material": "No form there counted, so there's no value, though that parting may be the easier one."}, "structure": {"about": "The lowest form at the interface, relaxed in r²SCAN+rVV10, in Å, from the guest outwards. The interface is normal to z.", "cell": [[8.655, 4.997, 0.0], [-8.655, 4.997, 0.0], [0.0, 0.0, 22.606]], "atoms": "Mn 0.00 0.00 0.00; Al 1.42 -2.43 -0.04; Al 2.82 -0.01 -0.04; Al 0.02 -1.64 2.34; Al 1.43 0.80 2.34; Al -2.86 -0.01 -0.01; Al -1.42 2.48 -0.01; Al 0.00 1.63 -2.37; Al -1.42 -0.82 -2.37; Sc -1.47 0.85 2.38; Sc 1.47 2.53 -0.08; Sc -1.46 -2.54 -0.08; Sc 1.47 -0.85 -2.45; Al 2.85 -1.65 2.40; Al -2.88 1.66 -2.42; Al 2.89 1.66 -2.42; Al 0.01 -3.33 -2.42; Al -0.04 3.36 2.40; Al -2.93 -1.65 2.41; Sc 1.43 -4.16 2.26; Sc 4.32 0.84 2.26; Al -0.02 4.98 -0.03; Al -4.33 -2.47 -0.04; Sc 4.32 -2.50 -0.08; Sc -1.44 4.16 -2.41; Sc -4.32 -0.84 -2.41; Al 1.45 4.16 -2.43; Al -4.36 0.80 2.39; Al 4.34 -0.84 -2.42; Sc -1.44 0.82 -4.78; Al 1.45 0.82 -4.78; Al 0.00 -1.67 -4.78; Al -5.74 0.00 -0.03; Al 5.78 -0.03 -0.03; Al 0.00 3.32 -4.78; Al -2.88 -1.67 -4.78; Al 2.89 -1.68 -4.79; C -0.65 -0.37 6.02; C 0.79 -0.37 6.02; C -1.37 0.88 6.01; C 1.51 0.88 6.03; C -1.37 -1.62 6.03; C -0.65 2.13 6.02; C 1.51 -1.61 6.02; C 0.79 2.13 6.03; Al -5.75 -1.64 2.40; Al -5.76 1.66 -2.42; Al 5.78 -1.63 2.40; Al 5.78 1.66 -2.43; Al -2.87 3.32 -4.78; Al -4.32 0.82 -4.78; Al 2.90 3.32 -4.78; Sc 4.33 0.82 -4.79; C -2.81 0.88 6.02; C -0.65 -2.86 6.03; C 0.79 -2.86 6.02; C 2.96 0.88 6.04; C -2.81 -1.62 6.04; C 2.96 -1.62 6.03; C -3.54 -0.37 6.03; C -1.37 3.38 6.03; C 1.52 3.38 6.03; C 3.68 -0.37 6.04; Al -0.01 0.00 -7.18; C -3.54 2.13 6.03; C 3.68 2.13 6.04; C -1.37 -4.11 6.04; C 1.51 -4.11 6.01; C -3.53 -2.86 6.04; C 3.68 -2.86 6.03; Al 7.20 0.81 2.40; Sc 1.45 2.48 -7.11; Sc -1.43 -2.51 -7.11; Al -1.43 2.46 -7.18; Al -2.85 0.00 -7.18; Al 2.92 0.00 -7.18; Al 1.45 -2.54 -7.18; C -4.98 -0.37 6.03; C 5.12 -0.37 6.04; C -5.70 0.88 6.02; C 5.84 0.88 6.04; C -5.70 -1.62 6.03; C 5.84 -1.61 6.03; Sc -4.32 2.48 -7.12; Sc -7.21 0.82 -4.79; Al 7.22 0.82 -4.78; Al 4.34 2.46 -7.18; Al 5.76 0.00 -7.18; Al -5.78 0.00 -7.18; C 0.01 0.81 9.38; C 0.73 -0.44 9.38; C -1.43 0.81 9.38; C 0.01 -1.69 9.37; Sc 1.46 -0.85 -9.48; C 0.73 2.06 9.38; C -1.43 -1.69 9.38; C -2.15 -0.44 9.38; C 2.18 -0.44 9.39; Al -0.01 1.63 -9.62; Al -1.43 -0.83 -9.62; C 0.73 -2.94 9.36; C -2.15 2.06 9.38; C 2.18 2.06 9.38; C 2.90 0.81 9.38; C -7.86 -0.37 6.02; C 0.01 3.31 9.37; C 2.90 -1.69 9.37; C 8.01 -0.37 6.03; C 2.18 -2.94 9.36; C -1.43 3.31 9.38; C -3.59 -0.44 9.38; C -2.15 -2.94 9.38; Al -2.85 1.63 -9.62; Al 2.92 1.63 -9.62; Al 0.04 -3.37 -9.61; C -3.59 2.06 9.38; C 0.01 -4.19 9.36; C -4.32 0.81 9.37; C 2.90 3.31 9.37; C 4.34 0.81 9.38; C 0.73 4.56 9.36; Sc -1.43 4.14 -9.48; Sc -4.32 -0.85 -9.48; C -4.32 -1.69 9.39; C 4.34 -1.69 9.38; Al 4.34 -0.83 -9.62; C 5.06 -0.44 9.38; C 5.06 2.06 9.38; C -5.76 0.81 9.36; Al -8.63 0.00 -7.18; Al 5.76 1.63 -9.62; Al -5.79 1.63 -9.61; C -6.48 -0.44 9.36; C 6.50 -0.44 9.39; C 7.23 0.81 9.37; Al -7.20 -0.82 -9.61"}, "run_times": ["r²SCAN+rVV10 stresses of the perfect crystal, for its lattice, in the DFT code (4 atoms): 7 s on 16 vCPUs (AMD EPYC).", "relaxations with the learned potential PET-OMAT, which propose the guest's sites, 3 runs (108 to 136 atoms): 29 to 234 s each on 16 vCPUs (AMD EPYC, Intel Xeon).", "r²SCAN+rVV10 relaxation, 14 runs (108 to 136 atoms): 75 to 948 s each on 8 vCPUs (AMD EPYC, Intel Xeon).", "r²SCAN+rVV10 single point, with a search for lower electronic states, in the DFT code (108 atoms): 315 s on 8 vCPUs (AMD EPYC 9755).", "r²SCAN+rVV10 single point, with a search for lower electronic states, in the DFT code, 9 runs (108 to 136 atoms): 177 to 1,129 s each on 16 vCPUs (AMD EPYC, Intel Xeon).", "rev-vdW-DF2 stresses of the perfect crystal, for its lattice, in the DFT code (4 atoms): 7 s on 16 vCPUs (AMD EPYC).", "rev-vdW-DF2 single point, with a search for lower electronic states, in the DFT code, 3 runs (108 to 136 atoms): 148 to 515 s each on 16 vCPUs (AMD EPYC, Intel Xeon).", "rev-vdW-DF2 single point, with a search for lower electronic states, in the DFT code (108 atoms): 535 s on 8 vCPUs (Intel Xeon).", "RPBE+D4 stresses of the perfect crystal, for its lattice, in the DFT code (4 atoms): 8 s on 16 vCPUs (AMD EPYC).", "RPBE+D4 single point, with a search for lower electronic states, in the DFT code, 3 runs (108 to 136 atoms): 227 to 304 s each on 16 vCPUs (Intel Xeon).", "RPBE+D4 single point, with a search for lower electronic states, in the DFT code (108 atoms): 103 s on 8 vCPUs (AMD EPYC).", "rev-vdW-DF2 single point, with a search for lower electronic states, in the DFT code, 2 runs (136 atoms): 16 to 23 s each on one H100.", "RPBE+D4 single point, with a search for lower electronic states, in the DFT code, 2 runs (136 atoms): 15 to 20 s each on one H100.", "r²SCAN+rVV10 single point, with a search for lower electronic states, in the DFT code (136 atoms): 37 s on one H100."]}